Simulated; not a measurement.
{"reaction": "[Ir(H₂O)₆]³⁺ + Cl⁻ ⇌ [IrCl(H₂O)₅]²⁺ + H₂O", "what": "Binding of Cl⁻, to give Ir(III) with 1 × chloride, at a net charge of +2", "ligand": {"name": "chloride", "as_a_neutral_molecule": "HCl", "SMILES_without_its_movable_protons,_and_with_its_donors_numbered": "[Cl-:1]"}, "about": "An equilibrium in water at 25 °C and infinite dilution, of the sort that decides what wet etches, cleans and polishes dissolve and keep in solution. A complex here has one central atom, and is given in its lowest form found, with whatever number of bound waters that has. Ions and ligands are crossed to fill series, so many of these species would really precipitate, polymerise or react further, or form too slowly to be seen, and none of that is considered.", "series": ["Binding of Cl⁻, to give M(III) with 1 × chloride, at a net charge of +2", "Binding of L, with a charge of −1, to give Ir(III) with 1 × L, at a net charge of +2", "Binding of Cl⁻, to give Ir(III) with n × chloride, at a net charge of +3 − n"], "method": {"solvent": "There are two models of the water, both inside a continuum. The fuller one gives each solute 12 explicit outer waters, beyond any that are bound to its centre. The other has no outer waters. The continuum has no hydrogen bonds, and hydrates small or highly charged ions too weakly, so without outer waters a reaction that neutralises charge is often too favourable by many powers of ten.", "structures": "The learned potential OrbMol-v2, with a cheap continuum and corrections from DFT, searched the number of bound waters, the donors, the protons' places, the shape and the conformation. The lowest forms were then relaxed in B3LYP-D4 by PySCF, in C-PCM water with SMD's radii, with def2-SVP on H to F, def2-TZVP on heavier atoms (less the main groups' f functions), and diffuse functions on N, chalcogens and halogens. They were ranked by their free energy in ωB97M-V, the main method, less 8 kJ/mol for each bound water, which is our estimate of its gain from outer waters. The lowest was given outer waters, as were any close second and any likely form with one or two more bound waters, which may last only among outer ones. The lowest of those was then taken, by that method and the potential's vibrations, or by DFT's own where those were in doubt. It's used in every method. The model with no outer waters uses the form from which that cluster was begun, which needn't be its own lowest. Except under its clusters, a species is described below as it is with no outer waters.", "outer_waters": "The learned potential searched about 250 arrangements of the outer waters on that form, and B3LYP-D4 relaxed the whole of the likeliest cluster in which the solute keeps its protons and ligands. Its vibrations are from one-sided differences of DFT's forces, less the potential's estimate of their anharmonic error. A solute X has the chemical potential of X(H₂O)₁₂, less that of (H₂O)₁₂ at a twelfth of the liquid's concentration. One minimum so stands for the liquid's many arrangements. Bound waters may come off as it relaxes, which leaves more than 12 outer ones, and those further ones are subtracted at water's own chemical potential. The solute's conformation isn't searched again among the waters, so it may keep an inner hydrogen bond that they would really open. A free ligand, or an ion with only water's ligands, usually has the mean of two or three independent searches. Any CCSD(T) value with outer waters is ωB97M-V's, plus what CCSD(T) changes in the reaction without them, in which each proton is for this counted as H₃O⁺ less H₂O. There is none if a species has another form among the waters.", "free_energies": "All methods share the terms for nuclear motion: a rigid rotor with B3LYP-D4's unscaled harmonic vibrations, from differences of its forces, with Grimme's free-rotor entropy for modes under about 100 cm⁻¹. Small imaginary wavenumbers, which waters' nearly free turns often give, count as real. The terms include the spin's multiplicity and the symmetry number, which for a complex and its clusters is that of its donors on the nearest ideal polyhedron, halved if it's chiral and its ligand isn't. A linear complex has the whole molecule's, if that is larger. Other forms, conformers and orbital degeneracy aren't counted. Solutes are at 1 mol/L, and water is the pure liquid.", "energies": "Final energies are single points by PySCF, in the def2-TZVPD basis with density fitting, in SMD's continuum of water at 25 °C, with SMD18's radii for Br and I and at least 2 Å for each metal. Elements past Kr have def2's scalar-relativistic core potentials, and there is no other relativity, no spin–orbit coupling and no counterpoise correction. The second continuum is C-PCM, with 1.2 times the van der Waals radii (1.32 Å for H, and at least 2.4 Å for metals) and no surface tensions. The values in a vacuum are on the same structures. There most ions with two or more negative charges don't bind their last electrons, which only the basis holds in. CCSD(T) is a composite estimate of its basis limit in a vacuum, with ωB97M-V's solvation energy added: Hartree–Fock in quadruple zeta, MP2's correlation extrapolated from triple and quadruple zeta (both by PySCF), and Psi4's DLPNO-CCSD(T) less its local MP2 in triple zeta, with its normal cut-offs, but for a tight one on pairs and looser ones on triples. The bases are jun-cc-pV(n+d)Z for H, B to F and Al to Cl, cc-pwCVnZ for the d block, and aug-cc-pwCVnZ less its highest diffuse shell for the heavier p block, with core potentials from Cu on. The d block's outer cores and the heavier p block's d shells are correlated, and other cores are frozen. On 14 small reactions of ours, the local approximation was 0.014 eV (0.6% of their mean size) from canonical CCSD(T) on average, and at most 0.04 eV (3%), and bound every complex a little too weakly.", "water": "With outer waters, a water molecule's chemical potential is the step from (H₂O)₁₂ to (H₂O)₁₃, by the means of about 16 searches of each. Without them, it's that of one molecule in the continuum, at 55.34 mol/L.", "properties": "Charges, spins and Wiberg's bond orders are of ωB97M-V's orbitals in SMD, in intrinsic atomic orbitals that are built on the free atoms' Hartree–Fock orbitals. The frontier levels are that calculation's too, where the lowest empty one is often a diffuse state, and the dipole is about the centre of mass.", "tests": "Of 464 species that were searched again with twice the starts, 13 came out over 14 kJ/mol lower with outer waters, which is 2.5 powers of ten in a constant, and 13 as much higher. The largest fall was 25 kJ/mol. Of 925 searches of outer waters on ions that had several, 1 ended over 25 kJ/mol above their middle one, or the lower of two. Such a stray is left out, but wouldn't be noticed in a complex with a ligand, which nearly always has only one. In 189 reactions with no outer waters, ωB97M-V/def2-QZVPPD was 2.9 kJ/mol from the main method on average (4.2% of their free energies' mean size). In 189 reactions with no outer waters, ωB97M-V by Psi4 was 0.9 kJ/mol from the main method on average (1.3% of their free energies' mean size).", "runs": "The runs below include those on rival forms, whose warnings needn't apply to the forms that are used."}, "doubts": ["Some of these results are doubtful; see the notes after them."], "results": [{"model": "with 12 outer waters", "equation": "[Ir(H₂O)₆]³⁺ + Cl⁻ ⇌ [IrCl(H₂O)₅]²⁺ + H₂O", "known_error": "Against 553 binding constants that were measured, or follow from measured constants, ωB97M-V's values with 12 outer waters were 2.5 powers of ten off on average (50% of their mean size), with a mean error of +1.8. The other methods' average misses were: PBE0-D3(BJ) 3.3, r²SCAN-D4 2.9, CCSD(T) 2.5 (on 131). Between like-charged cases that differ only in the ion or the ligand, the 2741 changes were off by 67% of their measured mean size, and 92% of the 1754 of a power of ten or more had the right sign. Within one oxidation state, the 2708 changes were off by 67% of their measured mean size, and 92% of the 1736 of a power of ten or more had the right sign. The check of ωB97M-V, whose marks were 2 powers of ten, 50% and 85%, was missed. For the 270 with a ligand that we class, like this one, as binding by one donor, the mean error was +0.3, with a standard deviation of 1.9. For the 51 with this case's charges, the mean error was +0.3, with a standard deviation of 2.1. For the 39 with this ligand, the mean error was −1.0, with a standard deviation of 2.0. Too few have this ion to give an error for those.", "scatter": "Independent searches of one solute's outer waters scatter by about 6 kJ/mol, which here is a standard deviation of about 1.3 in the value.", "log₁₀ K of binding": {"ωB97M-V": 3.4, "PBE0-D3(BJ)": 3.7, "r²SCAN-D4": 3.7, "CCSD(T)": 6.1}, "agreement": "The 4 methods agree in sign, and span 2.7, or 79% of ωB97M-V's value. They share the structures and the model of the water, whose errors aren't in that spread."}, {"model": "with no outer waters", "equation": "[Ir(H₂O)₆]³⁺ + Cl⁻ ⇌ [IrCl(H₂O)₅]²⁺ + H₂O", "known_error": "Against 553 binding constants that were measured, or follow from measured constants, ωB97M-V's values with no outer waters were 9.3 powers of ten off on average (185% of their mean size), with a mean error of +9.3. The other methods' average misses were: PBE0-D3(BJ) 10.0, r²SCAN-D4 10.1, LC-ωPBE-D3(BJ) 10.4, CCSD(T) 9.1 (on 188). Between like-charged cases that differ only in the ion or the ligand, the 2741 changes were off by 121% of their measured mean size, and 93% of the 1754 of a power of ten or more had the right sign. Within one oxidation state, the 2708 changes were off by 120% of their measured mean size, and 93% of the 1736 of a power of ten or more had the right sign. The check of ωB97M-V, whose marks were 2 powers of ten, 50% and 85%, was missed. For the 270 with a ligand that we class, like this one, as binding by one donor, the mean error was +6.9, with a standard deviation of 5.1. For the 51 with this case's charges, the mean error was +10.5, with a standard deviation of 5.4. For the 39 with this ligand, the mean error was +8.3, with a standard deviation of 4.2. Too few have this ion to give an error for those.", "log₁₀ K of binding": {"ωB97M-V": 16.1, "PBE0-D3(BJ)": 17.4, "r²SCAN-D4": 17.6, "LC-ωPBE-D3(BJ)": 16.7, "CCSD(T)": 18.9}, "agreement": "The 5 methods agree in sign, and span 2.8, or 17% of ωB97M-V's value. They share the structures and the model of the water, whose errors aren't in that spread.", "in_another_continuum": {"ωB97M-V in C-PCM": 19.3}}], "free_energy's_parts_kJ_per_mol": {"ωB97M-V energy in a vacuum": -1338.2, "ωB97M-V SMD solvation": 1262.7, "B3LYP-D4 nuclear motion, with spin and symmetry": -16.6, "total with no outer waters": -92.1, "ωB97M-V change to the model with outer waters": 72.9, "total with 12 outer waters": -19.2}, "species": [{"species": "[Ir(H₂O)₆]³⁺", "spin": "singlet", "spins_tried": ["singlet"], "coordination_number": 6, "shape": "octahedral", "bonds_to_the_centre": [{"donor": "H₂O", "B3LYP-D4_lengths_Å": [2.059, 2.059, 2.06, 2.06, 2.06, 2.06], "ωB97M-V_bond_orders": [0.39, 0.39, 0.39, 0.39, 0.39, 0.39]}], "ωB97M-V_charges_e": {"Ir": 1.42, "H₂O, on average": 0.26}, "most_positive_proton": {"on": "O", "ωB97M-V_charge_e": 0.458, "B3LYP-D4_bond_length_Å": 0.976}, "ωB97M-V_levels_eV": {"highest filled": -10.728, "lowest empty": 0.213}, "ωB97M-V_dipole_D": 6.64, "ωB97M-V_SMD_solvation_energy_kJ_per_mol": -2016.6, "CCSD_T1_diagnostic": 0.0139, "B3LYP-D4_zero_point_energy_kJ_per_mol": 412.2, "B3LYP-D4_symmetric_stretch_of_the_bonds_to_the_centre_cm⁻¹": 523, "symmetry_number": 24, "searched": {"relaxations by the learned potential": 264, "constitutions ranked by DFT": 4, "forms that DFT began to relax": 5}, "its_clusters_with_outer_waters": [{"hydrogen_bonds_given_to_the_outer_waters": 12, "hydrogen_bonds_taken_from_them": 3, "ωB97M-V_charge_on_them_e": 0.99, "B3LYP-D4_bonds_to_the_centre_Å": {"H₂O": [2.054, 2.056, 2.067, 2.069, 2.071, 2.079]}, "ωB97M-V_chemical_potential_less_that_with_no_outer_waters_kJ_per_mol": -102.0}, {"hydrogen_bonds_given_to_the_outer_waters": 12, "hydrogen_bonds_taken_from_them": 2, "ωB97M-V_charge_on_them_e": 0.99, "B3LYP-D4_bonds_to_the_centre_Å": {"H₂O": [2.05, 2.05, 2.054, 2.073, 2.081, 2.084]}, "ωB97M-V_chemical_potential_less_that_with_no_outer_waters_kJ_per_mol": -105.2}, {"hydrogen_bonds_given_to_the_outer_waters": 12, "hydrogen_bonds_taken_from_them": 3, "ωB97M-V_charge_on_them_e": 1.0, "B3LYP-D4_bonds_to_the_centre_Å": {"H₂O": [2.056, 2.058, 2.064, 2.066, 2.076, 2.078]}, "ωB97M-V_chemical_potential_less_that_with_no_outer_waters_kJ_per_mol": -105.7}]}, {"species": "Cl⁻", "spin": "singlet", "ωB97M-V_most_negative_donor's_charge_e": -1.0, "ωB97M-V_levels_eV": {"highest filled": -8.9, "lowest empty": 2.17}, "ωB97M-V_dipole_D": 0.0, "ωB97M-V_SMD_solvation_energy_kJ_per_mol": -269.7, "CCSD_T1_diagnostic": 0.0066, "B3LYP-D4_zero_point_energy_kJ_per_mol": 0.0, "symmetry_number": 1, "its_clusters_with_outer_waters": [{"hydrogen_bonds_given_to_the_outer_waters": 0, "hydrogen_bonds_taken_from_them": 4, "ωB97M-V_charge_on_them_e": -0.25, "ωB97M-V_chemical_potential_less_that_with_no_outer_waters_kJ_per_mol": -32.2}, {"hydrogen_bonds_given_to_the_outer_waters": 0, "hydrogen_bonds_taken_from_them": 4, "ωB97M-V_charge_on_them_e": -0.27, "ωB97M-V_chemical_potential_less_that_with_no_outer_waters_kJ_per_mol": -30.5}, {"hydrogen_bonds_given_to_the_outer_waters": 0, "hydrogen_bonds_taken_from_them": 4, "ωB97M-V_charge_on_them_e": -0.26, "ωB97M-V_chemical_potential_less_that_with_no_outer_waters_kJ_per_mol": -31.9}]}, {"species": "[IrCl(H₂O)₅]²⁺", "spin": "singlet", "spins_tried": ["singlet"], "coordination_number": 6, "shape": "octahedral", "opposite_each_other": ["Cl and H₂O", "H₂O and H₂O", "H₂O and H₂O"], "bonds_to_the_centre": [{"donor": "Cl", "B3LYP-D4_lengths_Å": [2.335], "ωB97M-V_bond_orders": [0.58]}, {"donor": "H₂O", "B3LYP-D4_lengths_Å": [2.063, 2.064, 2.064, 2.065, 2.108], "ωB97M-V_bond_orders": [0.39, 0.39, 0.39, 0.39, 0.3]}], "ωB97M-V_charges_e": {"Ir": 1.29, "Cl": -0.53, "H₂O, on average": 0.25}, "most_positive_proton": {"on": "O", "ωB97M-V_charge_e": 0.456, "B3LYP-D4_bond_length_Å": 0.976}, "ωB97M-V_levels_eV": {"highest filled": -9.918, "lowest empty": 0.252}, "ωB97M-V_dipole_D": 10.27, "ωB97M-V_SMD_solvation_energy_kJ_per_mol": -992.8, "CCSD_T1_diagnostic": 0.0149, "B3LYP-D4_zero_point_energy_kJ_per_mol": 343.9, "symmetry_number": 4, "searched": {"relaxations by the learned potential": 264, "constitutions ranked by DFT": 3, "forms that DFT began to relax": 5}, "B3LYP-D4_harmonic_wavenumbers_cm⁻¹": "127i 77i 10 80 129 139 158 166 172 176 198 211 223 228 343 437 467 470 495 512 630 645 667 673 690 805 816 838 864 868 1594 1597 1599 1600 1607 3676 3679 3685 3689 3696 3744 3748 3751 3755 3765", "B3LYP-D4_atoms_Å": "Ir 0.000 0.000 0.000; Cl -1.521 -0.699 -1.627; O -1.153 -0.869 1.477; O 1.395 0.673 1.429; O -0.992 1.804 0.150; O 1.230 0.793 -1.454; O 1.081 -1.756 -0.095; H -0.955 -0.528 2.370; H 1.558 1.684 -1.228; H -1.751 1.871 -0.461; H 1.670 -1.812 -0.871; H 1.863 -0.058 1.873; H 0.535 -2.564 -0.111; H -1.350 1.978 1.041; H -2.114 -0.758 1.353; H 1.000 1.205 2.144; H 0.799 0.878 -2.326", "its_clusters_with_outer_waters": [{"hydrogen_bonds_given_to_the_outer_waters": 10, "hydrogen_bonds_taken_from_them": 4, "ωB97M-V_charge_on_them_e": 0.77, "B3LYP-D4_bonds_to_the_centre_Å": {"Cl": [2.36], "H₂O": [2.062, 2.065, 2.071, 2.076, 2.1]}, "ωB97M-V_chemical_potential_less_that_with_no_outer_waters_kJ_per_mol": -72.0}], "the_first_cluster's_B3LYP-D4_atoms_Å": "Ir 0.000 0.000 0.000; Cl -1.016 -0.324 -2.105; O -1.594 -0.999 0.879; O 0.906 0.280 1.874; O -0.969 1.812 0.205; O 1.635 0.988 -0.799; O 1.022 -1.785 -0.150; H -1.608 -0.811 1.854; H 1.655 1.976 -0.578; H -1.802 1.910 -0.339; H 1.656 -1.845 -0.930; H 1.743 -0.275 2.017; H 0.400 -2.562 -0.187; H -1.215 2.041 1.142; H -2.501 -0.704 0.528; H 0.271 0.044 2.599; H 1.712 0.895 -1.789; O 4.090 -0.217 -0.166; H 4.865 0.360 -0.239; H 3.309 0.353 -0.346; O -1.446 2.499 2.767; H -2.070 3.214 2.961; H -0.541 2.872 2.886; O 1.758 0.405 -3.400; H 2.031 1.007 -4.110; H 0.805 0.237 -3.530; O -3.230 2.110 -1.153; H -3.135 2.054 -2.116; H -3.718 2.953 -0.966; O 1.246 2.958 2.516; H 1.280 1.987 2.350; H 1.901 3.134 3.208; O -1.251 -0.133 3.392; H -1.409 -0.480 4.283; H -1.491 0.824 3.393; O -3.926 -0.272 -0.013; H -4.552 -0.126 0.713; H -3.790 0.616 -0.428; O 2.834 -1.845 -2.074; H 3.503 -1.391 -1.518; H 2.540 -1.147 -2.696; O 3.110 -1.073 2.226; H 3.615 -0.729 2.978; H 3.616 -0.798 1.421; O 1.830 3.500 -0.112; H 1.131 4.058 -0.486; H 1.633 3.450 0.856; O -0.944 -3.580 -0.031; H -0.831 -4.272 0.639; H -1.424 -2.856 0.422; O -4.570 4.409 -0.606; H -3.982 5.137 -0.348; H -5.186 4.320 0.139"}], "notes_on_the_results": {"doubts": ["[IrCl(H₂O)₅]²⁺: It has an imaginary wavenumber of 127i cm⁻¹, which was counted as real, so it may not be a minimum."]}, "run_times": ["a search by a learned potential (OrbMol-v2, with a cheap continuum), with single points by B3LYP-D4 in C-PCM water in PySCF, 3 runs (3 to 19 atoms): 18 to 113 s each on 8 vCPUs (AMD EPYC, Intel Xeon).", "relaxation of the likeliest forms by B3LYP-D4 in C-PCM water, in PySCF, 3 runs (17 to 19 atoms): 119 to 425 s each on 8 vCPUs (AMD EPYC).", "a search by a learned potential (OrbMol-v2, with a cheap continuum), with single points and forces by B3LYP-D4 in C-PCM water in PySCF, 2 runs (17 to 19 atoms): 143 to 163 s each on 8 vCPUs (AMD EPYC).", "relaxation of the likeliest forms by B3LYP-D4 in C-PCM water, in PySCF (3 atoms): 17 s on 4 vCPUs (AMD EPYC).", "vibrations by B3LYP-D4 in C-PCM water, in PySCF (3 atoms): 5 s on 4 vCPUs (AMD EPYC).", "def2-TZVPD single points in PySCF, in four functionals in SMD water, and in ωB97M-V also in C-PCM and a vacuum, 9 runs (1 to 19 atoms): 9 to 375 s each on 4 vCPUs (AMD EPYC, Intel Xeon).", "vibrations by B3LYP-D4 in C-PCM water, in PySCF, 2 runs (17 to 19 atoms): 267 to 270 s each on 16 vCPUs (AMD EPYC, Intel Xeon).", "a search of outer waters by a learned potential (OrbMol-v2, with a cheap continuum), 7 runs (37 to 55 atoms): 419 to 979 s each on 32 vCPUs (AMD EPYC, Intel Xeon).", "relaxation with outer waters by B3LYP-D4 in C-PCM water, in PySCF, 7 runs (37 to 55 atoms): 310 to 1,000 s each on 16 vCPUs (AMD EPYC, Intel Xeon).", "vibrations with outer waters by B3LYP-D4 in C-PCM water, in PySCF, 11 runs (37 to 55 atoms): 642 to 2,356 s each on 32 vCPUs (AMD EPYC, Intel Xeon).", "def2-TZVPD single points in PySCF, in three functionals in SMD water, 4 runs (53 to 55 atoms): 1,160 to 1,397 s each on 16 vCPUs (AMD EPYC).", "single point by B3LYP-D4 in C-PCM water, in PySCF (1 atoms): 11 s on 4 vCPUs (AMD EPYC).", "def2-TZVPD single points in PySCF, in three functionals in SMD water, 3 runs (37 atoms): 535 to 639 s each on 8 vCPUs (AMD EPYC, Intel Xeon)."]}